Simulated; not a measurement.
{"series": "direct exchange between the top two layers, as the cover changes (dopant: C; crystal: Ge; face: (001)-2×1)", "what_changes": "the cover", "about": "These values are gathered from the members' own records, and the series may have further members that aren't given here. A pair of members is compared in the methods that have both. The methods disagree on it if two put it in opposite orders, each by more than any stated margin, and it's otherwise too close to tell if one is within that margin. Signs are counted likewise. A percentage is null where the mean size is within the margin. Agreement between methods doesn't show that they're right.", "quantities": [{"quantity": "the barrier from the lowest earlier minimum on the surface to the saddle, in eV", "methods_and_checks": [{"for": ["Cl", "none"], "about": "Plane-wave PAW DFT on slabs in the DFT code, with no zero-point terms. A learned potential proposed the structures, r²SCAN+rVV10 converged them, and any other method is a single point on those. This sort of step hasn't been checked against measurements. Where 17 of our saddles' energies from the gas were set against experiments, mostly for small molecules on silicon and metals, r²SCAN+rVV10 was off by 0.38 eV on average (70% of their mean size), and too low in 16. On the same structures the error was 0.30 eV (55%) in rev-vdW-DF2, 0.28 eV (51%) in RPBE. RPBE has no dispersion term, so can put a state that dispersion binds, as it does a large adsorbed molecule, far too high. The methods' agreement is therefore also counted without it."}, {"for": ["H"], "about": "Plane-wave PAW DFT on slabs in the DFT code, with no zero-point terms. A learned potential proposed the structures, r²SCAN+rVV10 converged them, and any other method is a single point on those. This sort of step hasn't been checked against measurements. Where 17 of our saddles' energies from the gas were set against experiments, mostly for small molecules on silicon and metals, r²SCAN+rVV10 was off by 0.38 eV on average (70% of their mean size), and too low in 16. On the same structures the error was 0.30 eV (55%) in rev-vdW-DF2, 0.28 eV (51%) in RPBE. RPBE has no dispersion term, so can put a state that dispersion binds, as it does a large adsorbed molecule, far too high. The methods' agreement is therefore also counted without it. A value “on a cluster” is a hybrid's on the slab, corrected to the named method on a cluster that is cut from it, and so isn't independent of that hybrid's."}], "members": [{"member": "Cl", "r²SCAN+rVV10": 2.57, "HSE06-D3(BJ)": 2.68, "rev-vdW-DF2": 2.35, "RPBE": 2.56}, {"member": "H", "note": "Its own record lists a doubt.", "r²SCAN+rVV10": 2.69, "HSE06-D3(BJ)": 2.77, "rev-vdW-DF2": 2.63, "RPBE": 2.72}, {"member": "none", "r²SCAN+rVV10": 1.92, "HSE06-D3(BJ)": 2.07, "rev-vdW-DF2": 1.77, "RPBE": 1.87}], "agreement": {"margin": 0.03, "all methods but RPBE": {"on_each_member's_sign": {"agree": 3, "disagree": 0}, "on_each_pair's_order": {"agree": 3, "disagree": 0}}, "all methods": {"on_each_member's_sign": {"agree": 3, "disagree": 0}, "on_each_pair's_order": {"agree": 3, "disagree": 0}}, "HSE06-D3(BJ) against r²SCAN+rVV10": {"on_each_member's_sign": {"agree": 3, "disagree": 0}, "on_each_pair's_order": {"agree": 3, "disagree": 0}, "mean_difference": 0.113, "mean_absolute_difference_as_percent_of_the_mean_size": 4.7, "mean_absolute_difference_in_changes_between_members_as_percent_of_their_mean_size": 9.1}, "rev-vdW-DF2 against r²SCAN+rVV10": {"on_each_member's_sign": {"agree": 3, "disagree": 0}, "on_each_pair's_order": {"agree": 3, "disagree": 0}, "mean_difference": -0.143, "mean_absolute_difference_as_percent_of_the_mean_size": 6.0, "mean_absolute_difference_in_changes_between_members_as_percent_of_their_mean_size": 20.8}, "RPBE against r²SCAN+rVV10": {"on_each_member's_sign": {"agree": 3, "disagree": 0}, "on_each_pair's_order": {"agree": 3, "disagree": 0}, "mean_difference": -0.01, "mean_absolute_difference_as_percent_of_the_mean_size": 1.3, "mean_absolute_difference_in_changes_between_members_as_percent_of_their_mean_size": 10.4}}}, {"quantity": "the largest rise on the whole way from the reactants to the products, any desorption included, in eV", "methods_and_checks": [{"for": ["Cl", "none"], "about": "Plane-wave PAW DFT on slabs in the DFT code, with no zero-point terms. A learned potential proposed the structures, r²SCAN+rVV10 converged them, and any other method is a single point on those. This sort of step hasn't been checked against measurements. Where 17 of our saddles' energies from the gas were set against experiments, mostly for small molecules on silicon and metals, r²SCAN+rVV10 was off by 0.38 eV on average (70% of their mean size), and too low in 16. On the same structures the error was 0.30 eV (55%) in rev-vdW-DF2, 0.28 eV (51%) in RPBE. RPBE has no dispersion term, so can put a state that dispersion binds, as it does a large adsorbed molecule, far too high. The methods' agreement is therefore also counted without it."}, {"for": ["H"], "about": "Plane-wave PAW DFT on slabs in the DFT code, with no zero-point terms. A learned potential proposed the structures, r²SCAN+rVV10 converged them, and any other method is a single point on those. This sort of step hasn't been checked against measurements. Where 17 of our saddles' energies from the gas were set against experiments, mostly for small molecules on silicon and metals, r²SCAN+rVV10 was off by 0.38 eV on average (70% of their mean size), and too low in 16. On the same structures the error was 0.30 eV (55%) in rev-vdW-DF2, 0.28 eV (51%) in RPBE. RPBE has no dispersion term, so can put a state that dispersion binds, as it does a large adsorbed molecule, far too high. The methods' agreement is therefore also counted without it. A value “on a cluster” is a hybrid's on the slab, corrected to the named method on a cluster that is cut from it, and so isn't independent of that hybrid's."}], "members": [{"member": "Cl", "r²SCAN+rVV10": 2.57, "HSE06-D3(BJ)": 2.68, "rev-vdW-DF2": 2.35, "RPBE": 2.56}, {"member": "H", "note": "Its own record lists a doubt.", "r²SCAN+rVV10": 2.69, "HSE06-D3(BJ)": 2.77, "rev-vdW-DF2": 2.63, "RPBE": 2.72}, {"member": "none", "r²SCAN+rVV10": 1.92, "HSE06-D3(BJ)": 2.07, "rev-vdW-DF2": 1.77, "RPBE": 1.87}], "agreement": {"margin": 0.03, "all methods but RPBE": {"on_each_member's_sign": {"agree": 3, "disagree": 0}, "on_each_pair's_order": {"agree": 3, "disagree": 0}}, "all methods": {"on_each_member's_sign": {"agree": 3, "disagree": 0}, "on_each_pair's_order": {"agree": 3, "disagree": 0}}, "HSE06-D3(BJ) against r²SCAN+rVV10": {"on_each_member's_sign": {"agree": 3, "disagree": 0}, "on_each_pair's_order": {"agree": 3, "disagree": 0}, "mean_difference": 0.113, "mean_absolute_difference_as_percent_of_the_mean_size": 4.7, "mean_absolute_difference_in_changes_between_members_as_percent_of_their_mean_size": 9.1}, "rev-vdW-DF2 against r²SCAN+rVV10": {"on_each_member's_sign": {"agree": 3, "disagree": 0}, "on_each_pair's_order": {"agree": 3, "disagree": 0}, "mean_difference": -0.143, "mean_absolute_difference_as_percent_of_the_mean_size": 6.0, "mean_absolute_difference_in_changes_between_members_as_percent_of_their_mean_size": 20.8}, "RPBE against r²SCAN+rVV10": {"on_each_member's_sign": {"agree": 3, "disagree": 0}, "on_each_pair's_order": {"agree": 3, "disagree": 0}, "mean_difference": -0.01, "mean_absolute_difference_as_percent_of_the_mean_size": 1.3, "mean_absolute_difference_in_changes_between_members_as_percent_of_their_mean_size": 10.4}}}, {"quantity": "the reaction energy, in eV", "methods_and_checks": [{"for": ["Cl", "none"], "about": "Plane-wave PAW DFT on slabs in the DFT code, with no zero-point terms. A learned potential proposed the structures, r²SCAN+rVV10 converged them, and any other method is a single point on those. This sort of step hasn't been checked against measurements. Where 17 of our saddles' energies from the gas were set against experiments, mostly for small molecules on silicon and metals, r²SCAN+rVV10 was off by 0.38 eV on average (70% of their mean size), and too low in 16. On the same structures the error was 0.30 eV (55%) in rev-vdW-DF2, 0.28 eV (51%) in RPBE. RPBE has no dispersion term, so can put a state that dispersion binds, as it does a large adsorbed molecule, far too high. The methods' agreement is therefore also counted without it."}, {"for": ["H"], "about": "Plane-wave PAW DFT on slabs in the DFT code, with no zero-point terms. A learned potential proposed the structures, r²SCAN+rVV10 converged them, and any other method is a single point on those. This sort of step hasn't been checked against measurements. Where 17 of our saddles' energies from the gas were set against experiments, mostly for small molecules on silicon and metals, r²SCAN+rVV10 was off by 0.38 eV on average (70% of their mean size), and too low in 16. On the same structures the error was 0.30 eV (55%) in rev-vdW-DF2, 0.28 eV (51%) in RPBE. RPBE has no dispersion term, so can put a state that dispersion binds, as it does a large adsorbed molecule, far too high. The methods' agreement is therefore also counted without it. A value “on a cluster” is a hybrid's on the slab, corrected to the named method on a cluster that is cut from it, and so isn't independent of that hybrid's."}], "members": [{"member": "Cl", "r²SCAN+rVV10": 0.61, "HSE06-D3(BJ)": 0.59, "rev-vdW-DF2": 0.56, "RPBE": 0.56}, {"member": "H", "note": "Its own record lists a doubt.", "r²SCAN+rVV10": -0.92, "HSE06-D3(BJ)": -0.96, "rev-vdW-DF2": -0.82, "RPBE": -0.87, "ωB97M-V on a cluster": -0.9}, {"member": "none", "r²SCAN+rVV10": -0.19, "HSE06-D3(BJ)": -0.16, "rev-vdW-DF2": 0.03, "RPBE": 0.04}], "agreement": {"margin": 0.03, "all methods but RPBE and ωB97M-V on a cluster": {"on_each_member's_sign": {"agree": 2, "disagree": 0, "too_close_to_tell": 1}, "on_each_pair's_order": {"agree": 3, "disagree": 0}}, "all methods": {"on_each_member's_sign": {"agree": 2, "disagree": 1}, "on_each_pair's_order": {"agree": 3, "disagree": 0}}, "HSE06-D3(BJ) against r²SCAN+rVV10": {"on_each_member's_sign": {"agree": 3, "disagree": 0}, "on_each_pair's_order": {"agree": 3, "disagree": 0}, "mean_difference": -0.01, "mean_absolute_difference_as_percent_of_the_mean_size": 5.2, "mean_absolute_difference_in_changes_between_members_as_percent_of_their_mean_size": 4.6}, "rev-vdW-DF2 against r²SCAN+rVV10": {"on_each_member's_sign": {"agree": 2, "disagree": 0, "too_close_to_tell": 1}, "on_each_pair's_order": {"agree": 3, "disagree": 0}, "mean_difference": 0.09, "mean_absolute_difference_as_percent_of_the_mean_size": 21.5, "mean_absolute_difference_in_changes_between_members_as_percent_of_their_mean_size": 17.6}, "RPBE against r²SCAN+rVV10": {"on_each_member's_sign": {"agree": 2, "disagree": 1}, "on_each_pair's_order": {"agree": 3, "disagree": 0}, "mean_difference": 0.0767, "mean_absolute_difference_as_percent_of_the_mean_size": 19.2, "mean_absolute_difference_in_changes_between_members_as_percent_of_their_mean_size": 18.3}}}]}